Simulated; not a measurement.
{"material": "InP₃ on GaN(000-1)", "family": "contacts to nitride semiconductors", "design": {"semiconductor": "GaN", "face": "(000-1)", "contact": "InP3"}, "name": "InP₃ on GaN(000-1)", "semiconductor": "GaN", "semiconductor_face": "(000-1)", "contact": "InP3", "contact_structure": "relaxed from COD 1536650", "contact_space_group": "R-3m", "spin": "none, so any magnetic order is left out", "terminating_element": null, "segregated_element": null, "method": "Periodic cells of alternating semiconductor and contact, each with two interfaces and its own orientation of the contact, which takes the strain. The learned potential PET-MAD chose each cell's endings and arrangement. Our DFT code then relaxed all but the semiconductor's middle in r²SCAN (with that build's own PAW datasets, at 510 eV). That build's own runs of the bulk crystals set its energies and levels against tables of the crystals' lattices, energies of formation and HSE06 band edges. Those tables and the comparison with measurements were made beforehand, with older builds of our DFT code. The potential searched the cell twice, on slabs with 6 and with 12 Å of the contact, and the first structure was kept unless the second was over 0.02 J/m² lower by that potential. A barrier joins r²SCAN's Fermi level to the bulk's HSE06 band edges through the electrostatic potential in that middle, with spin–orbit coupling in the valence edge. It is the named face's, and the interface energy is the mean of that face's and the opposite one's. The interface energy is against the bulk semiconductor and the strained contact, whose strain energy is the learned potential's, at the chemical potentials given, which are in the middle of any range that is left free, and against the pure element for any added atoms. That with no reservoir has each cell at the potentials that favour it least, of those that the two crystals allow. A relaxation has settled once its forces are under 0.12 eV/Å and the next step promises under 0.03 eV, or once they are under 0.35 eV/Å and two steps have gained under 0.03 eV.", "check_against_measurements": {"summary": "This method failed its comparison with measurements on such contacts. Against published electron barriers of 13 contacts on GaN and AlN, it was 1.16 eV off (root mean square), though studies of n-type and p-type layers differ by more than that among themselves. Within one study, the difference between two contacts was 1.00 eV off, which is worse than the 0.42 eV of predicting none. AlGaN₂, BN, most compounds and interface energies are unchecked. That comparison came before the search was made to favour stoichiometric faces, and a rerun of most of its cases was still worse than predicting none. The calculated gaps of GaN and AlN are 3.15 and 5.61 eV, against a measured 3.43 (Liu et al., MRS Proceedings) and 6.02 (Physical Review B 82, 075208, 2010). So these values are this method's, and aren't known to be a real contact's.", "properties": {}}, "notes": ["with one cell, the barrier is that of the arrangement found, and another search could give a different one", "on this polar face the barrier is rough, as the potential's slope in the semiconductor's middle is followed in a straight line to the face", "every interface is clean and at 0 K; the search lets the outer 3 to 4 Å of each crystal mix, which for a reactive metal can take up most or all of the contact, as that may be only 11 Å thick", "the search is short and can miss the lowest arrangement, and the barriers have no image lowering or band bending", "the k-mesh is shifted to leave out the zone's centre, so states at a band's very edge aren't sampled; a negative barrier means that the Fermi level lies in the band, and its size is rough", "VASP supplied the band edges' small steps from the k-mesh to the true extrema, and the spin–orbit shift", "in choosing the cells, any more or less N than a stoichiometric face has was priced at whichever end of the semiconductor's range of chemical potentials favours it least", "the search could add or remove outer atoms, so the element that meets the contact needn't be the one that usually ends this face"], "electron_barrier_eV": 1.04, "hole_barrier_eV": 2.12, "hse06_band_gap_eV": 3.15, "interface_energy_J_per_m2": 1.29, "interface_energy_with_no_reservoir_J_per_m2": 1.32, "values_are": "means over the cells", "cells_without_a_result": 0, "barrier_standard_error_eV": 0.27, "barrier_standard_error_is": "from the 0.27 eV by which such a contact's cells usually scatter", "chemical_potentials_against_the_elements_eV": {"Ga": -0.65, "N": -0.65, "In": -0.29, "P": -0.1}, "cells": [{"contact_face": "(21-31)", "contact_strains_percent": [5.9, -2.9], "area_angstrom2": 70.4, "formula": "Ga72In11N72P36", "electron_barrier_eV": 1.04, "hole_barrier_eV": 2.12, "interface_energy_J_per_m2": 1.29, "rough_electron_barrier_at_the_opposite_face_eV": 0.19, "k_mesh": [6, 2, 1], "largest_force_eV_per_angstrom": 0.089, "relaxation_settled": true, "thickest_mixed_layer_angstrom": 0.0, "contact_atoms": 47, "contact_atoms_over_3.6_angstrom_from_the_semiconductors": 32, "structure_from_the_learned_potential": {"lattice_angstrom": [[4.783, 2.761, 0.0], [-6.377, 11.045, 0.0], [2.527, -0.729, 37.561]], "species": ["P", "In", "P", "P", "P", "In", "P", "P", "P", "P", "P", "Ga", "Ga", "Ga", "Ga", "Ga", "Ga", "Ga", "N", "N", "N", "Ga", "N", "N", "N", "N", "N", "Ga", "Ga", "Ga", "Ga", "Ga", "Ga", "Ga", "Ga", "N", "N", "N", "N", "N", "N", "N", "N", "Ga", "Ga", "Ga", "Ga", "Ga", "Ga", "Ga", "Ga", "N", "N", "N", "N", "N", "N", "N", "N", "Ga", "Ga", "Ga", "Ga", "Ga", "Ga", "Ga", "Ga", "N", "N", "N", "N", "N", "N", "N", "N", "Ga", "Ga", "Ga", "Ga", "Ga", "Ga", "Ga", "Ga", "N", "N", "N", "N", "N", "N", "N", "N", "Ga", "Ga", "Ga", "Ga", "Ga", "Ga", "Ga", "Ga", "N", "N", "N", "N", "N", "N", "N", "N", "Ga", "Ga", "Ga", "Ga", "Ga", "Ga", "Ga", "Ga", "N", "N", "N", "N", "N", "N", "N", "N", "Ga", "Ga", "Ga", "Ga", "Ga", "Ga", "Ga", "Ga", "N", "N", "N", "N", "N", "N", "N", "N", "Ga", "Ga", "Ga", "Ga", "Ga", "Ga", "Ga", "Ga", "N", "N", "N", "N", "N", "N", "N", "N", "P", "P", "P", "P", "In", "In", "P", "P", "P", "In", "P", "P", "P", "P", "In", "P", "P", "In", "P", "P", "P", "P", "In", "P", "P", "In", "P", "P", "P", "P", "In", "P", "P", "In", "P", "P"], "cartesian_positions_angstrom": [[-4.481, 8.252, -14.915], [1.121, 3.832, -14.793], [-1.761, 10.207, -14.672], [-1.516, 3.052, -14.783], [-0.565, 7.285, -13.752], [-3.115, 6.386, -13.512], [2.088, 2.151, -13.079], [-2.08, 13.384, -13.054], [0.543, 5.618, -12.897], [-1.747, 11.203, -12.67], [2.621, 6.348, -12.768], [1.641, 2.745, -10.809], [4.764, 2.774, -10.709], [-0.111, 11.054, -10.724], [-3.17, 11.052, -10.704], [-3.172, 5.53, -10.796], [-1.58, 2.779, -10.632], [0.059, 5.51, -10.617], [-3.242, 9.17, -10.16], [-0.016, 9.211, -10.113], [-4.774, 11.934, -10.099], [-1.611, 8.253, -10.433], [-1.58, 6.411, -10.068], [3.188, 3.7, -10.063], [0.058, 3.652, -10.068], [-1.617, 11.998, -9.966], [1.609, 6.502, -9.985], [1.59, 0.914, -8.114], [3.187, 3.682, -8.094], [0.028, 3.658, -8.091], [-3.223, 9.208, -8.083], [0.013, 9.212, -8.08], [-1.608, 11.98, -8.039], [-1.589, 6.408, -8.058], [1.605, 6.456, -8.048], [-1.603, 8.282, -7.524], [-3.201, 11.031, -7.474], [-0.008, 11.039, -7.468], [1.61, 2.743, -7.472], [-0.0, 0.014, -7.458], [-1.582, 2.762, -7.466], [0.009, 5.506, -7.468], [1.587, 8.297, -7.452], [-4.785, 8.283, -5.492], [-3.195, 11.043, -5.498], [-3.19, 5.524, -5.484], [-1.597, 8.283, -5.511], [-1.587, 2.759, -5.499], [0.005, 5.514, -5.495], [0.0, 0.009, -5.496], [1.601, 2.756, -5.503], [-1.598, 11.965, -4.885], [-4.781, 11.963, -4.875], [-0.008, 9.202, -4.884], [-3.188, 9.199, -4.886], [1.596, 6.442, -4.881], [-1.591, 6.445, -4.887], [3.187, 3.682, -4.876], [0.005, 3.677, -4.878], [-1.594, 11.965, -2.917], [-4.783, 11.965, -2.917], [-0.0, 9.204, -2.917], [-3.188, 9.204, -2.917], [1.594, 6.443, -2.917], [-1.594, 6.443, -2.917], [3.188, 3.682, -2.917], [-0.0, 3.682, -2.917], [-4.783, 8.284, -2.277], [-3.188, 11.045, -2.277], [-3.188, 5.522, -2.277], [-1.594, 8.284, -2.277], [-1.594, 2.761, -2.277], [-0.0, 5.522, -2.277], [0.0, 0.0, -2.277], [1.594, 2.761, -2.277], [-4.783, 8.284, -0.32], [-3.188, 11.045, -0.32], [-3.188, 5.522, -0.32], [-1.594, 8.284, -0.32], [-1.594, 2.761, -0.32], [-0.0, 5.522, -0.32], [0.0, 0.0, -0.32], [1.594, 2.761, -0.32], [-1.594, 11.965, 0.32], [-4.783, 11.965, 0.32], [-0.0, 9.204, 0.32], [-3.188, 9.204, 0.32], [1.594, 6.443, 0.32], [-1.594, 6.443, 0.32], [3.188, 3.682, 0.32], [-0.0, 3.682, 0.32], [-1.594, 11.965, 2.277], [-4.783, 11.965, 2.277], [-0.0, 9.204, 2.277], [-3.188, 9.204, 2.277], [1.594, 6.443, 2.277], [-1.594, 6.443, 2.277], [3.188, 3.682, 2.277], [-0.0, 3.682, 2.277], [-4.783, 8.284, 2.917], [-3.188, 11.045, 2.917], [-3.188, 5.522, 2.917], [-1.594, 8.284, 2.917], [-1.594, 2.761, 2.917], [-0.0, 5.522, 2.917], [0.0, 0.0, 2.917], [1.594, 2.761, 2.917], [-4.78, 8.284, 4.874], [-3.189, 11.048, 4.876], [-3.193, 5.534, 4.859], [-1.599, 8.291, 4.866], [-1.591, 2.758, 4.857], [-0.006, 5.533, 4.862], [0.01, 0.0, 4.865], [1.601, 2.755, 4.86], [-1.589, 11.967, 5.522], [-4.782, 11.963, 5.534], [-0.008, 9.205, 5.53], [-3.19, 9.207, 5.535], [1.598, 6.454, 5.476], [-1.608, 6.457, 5.51], [3.196, 3.673, 5.5], [0.007, 3.682, 5.472], [0.024, 3.689, 7.404], [1.599, 6.465, 7.408], [3.192, 3.659, 7.443], [-1.589, 11.976, 7.465], [-0.014, 9.179, 7.48], [-3.173, 9.212, 7.488], [-1.627, 6.465, 7.461], [1.59, 0.929, 7.496], [-0.001, 5.543, 7.986], [-1.584, 2.76, 8.005], [1.595, 2.782, 8.104], [-3.165, 11.053, 8.123], [1.581, 8.275, 8.132], [-4.782, 8.276, 8.123], [-1.604, 13.794, 8.159], [-1.61, 8.292, 8.185], [-0.056, 5.546, 9.892], [-1.526, 2.788, 9.91], [0.024, 10.935, 10.03], [1.54, 2.76, 10.086], [-3.24, 11.15, 10.059], [-3.149, 5.532, 10.115], [0.078, 0.064, 10.138], [-1.565, 8.206, 10.181], [-0.036, 3.757, 10.585], [1.602, 6.345, 10.593], [1.611, 0.976, 10.684], [-1.564, 6.38, 10.716], [3.199, 3.746, 10.703], [-3.261, 9.264, 10.74], [0.02, 9.149, 10.814], [-1.551, 11.97, 10.832], [1.727, 5.994, 12.29], [2.824, 3.957, 12.395], [-3.667, 9.671, 12.38], [-1.09, 11.61, 12.457], [-0.515, 4.534, 12.642], [-0.106, 9.157, 13.124], [-2.672, 8.183, 13.584], [-0.395, 2.132, 13.644], [-1.808, 12.591, 14.294], [-4.537, 11.807, 14.434], [-1.341, 5.832, 14.792], [1.424, 7.649, 14.867], [-3.411, 9.172, 15.434], [-0.689, 11.036, 15.492], [2.66, 5.205, 15.703], [-0.136, 4.419, 16.011], [0.838, 8.38, 16.86], [-1.844, 7.59, 17.02], [1.231, 1.483, 17.02], [3.969, 3.367, 17.15], [-0.751, 5.064, 18.013], [1.999, 6.869, 17.995], [-1.432, 11.835, 18.008], [-4.071, 11.011, 18.229], [3.419, 4.037, 19.176], [0.775, 3.249, 19.319], [-2.589, 8.378, 19.477], [0.182, 10.184, 19.663], [-4.635, 11.707, 20.267], [-1.877, 13.537, 20.335], [1.141, 7.62, 20.332], [-1.471, 6.843, 20.617], [-0.417, 10.94, 21.662], [-3.057, 10.032, 21.808], [-0.118, 3.986, 21.796], [2.569, 5.935, 21.781]]}, "structure_relaxed_in_r2scan": {"lattice_angstrom": [[4.783, 2.761, 0.0], [-6.377, 11.045, 0.0], [2.508, -0.572, 37.638]], "species": ["P", "In", "P", "P", "P", "In", "P", "P", "P", "P", "P", "Ga", "Ga", "Ga", "Ga", "Ga", "Ga", "Ga", "N", "N", "N", "Ga", "N", "N", "N", "N", "N", "Ga", "Ga", "Ga", "Ga", "Ga", "Ga", "Ga", "Ga", "N", "N", "N", "N", "N", "N", "N", "N", "Ga", "Ga", "Ga", "Ga", "Ga", "Ga", "Ga", "Ga", "N", "N", "N", "N", "N", "N", "N", "N", "Ga", "Ga", "Ga", "Ga", "Ga", "Ga", "Ga", "Ga", "N", "N", "N", "N", "N", "N", "N", "N", "Ga", "Ga", "Ga", "Ga", "Ga", "Ga", "Ga", "Ga", "N", "N", "N", "N", "N", "N", "N", "N", "Ga", "Ga", "Ga", "Ga", "Ga", "Ga", "Ga", "Ga", "N", "N", "N", "N", "N", "N", "N", "N", "Ga", "Ga", "Ga", "Ga", "Ga", "Ga", "Ga", "Ga", "N", "N", "N", "N", "N", "N", "N", "N", "Ga", "Ga", "Ga", "Ga", "Ga", "Ga", "Ga", "Ga", "N", "N", "N", "N", "N", "N", "N", "N", "Ga", "Ga", "Ga", "Ga", "Ga", "Ga", "Ga", "Ga", "N", "N", "N", "N", "N", "N", "N", "N", "P", "P", "P", "P", "In", "In", "P", "P", "P", "In", "P", "P", "P", "P", "In", "P", "P", "In", "P", "P", "P", "P", "In", "P", "P", "In", "P", "P", "P", "P", "In", "P", "P", "In", "P", "P"], "cartesian_positions_angstrom": [[-4.426, 8.1, -14.919], [1.09, 3.698, -14.891], [-1.758, 10.098, -14.655], [-1.51, 2.834, -14.872], [-0.556, 7.134, -13.864], [-3.1, 6.223, -13.466], [2.087, 2.097, -13.097], [-2.079, 13.359, -13.097], [0.553, 5.509, -12.938], [-1.734, 11.184, -12.688], [2.665, 6.243, -12.889], [1.645, 2.751, -10.841], [4.76, 2.775, -10.747], [-0.128, 11.051, -10.746], [-3.164, 11.053, -10.731], [-3.196, 5.602, -10.836], [-1.577, 2.807, -10.697], [0.074, 5.529, -10.658], [-3.254, 9.175, -10.142], [-0.042, 9.236, -10.054], [-4.773, 11.938, -10.108], [-1.616, 8.254, -10.4], [-1.564, 6.416, -10.038], [3.191, 3.718, -10.083], [0.061, 3.666, -10.081], [-1.626, 12.011, -9.964], [1.62, 6.538, -10.022], [1.589, 0.921, -8.138], [3.187, 3.695, -8.127], [0.029, 3.666, -8.122], [-3.229, 9.216, -8.094], [0.007, 9.226, -8.074], [-1.612, 11.992, -8.055], [-1.582, 6.41, -8.064], [1.608, 6.472, -8.095], [-1.61, 8.288, -7.498], [-3.204, 11.04, -7.468], [-0.012, 11.055, -7.45], [1.612, 2.752, -7.476], [-0.004, 0.027, -7.457], [-1.583, 2.774, -7.473], [0.021, 5.513, -7.466], [1.586, 8.304, -7.443], [-4.788, 8.29, -5.492], [-3.199, 11.048, -5.505], [-3.19, 5.526, -5.49], [-1.601, 8.286, -5.512], [-1.588, 2.765, -5.516], [0.01, 5.517, -5.506], [-0.003, 0.016, -5.506], [1.6, 2.761, -5.517], [-1.601, 11.972, -4.879], [-4.782, 11.97, -4.872], [-0.008, 9.206, -4.877], [-3.189, 9.206, -4.876], [1.599, 6.446, -4.875], [-1.588, 6.447, -4.881], [3.186, 3.689, -4.874], [0.006, 3.681, -4.876], [-1.594, 11.965, -2.917], [-4.783, 11.965, -2.917], [0.0, 9.204, -2.917], [-3.188, 9.204, -2.917], [1.594, 6.443, -2.917], [-1.594, 6.443, -2.917], [3.188, 3.682, -2.917], [0.0, 3.682, -2.917], [-4.783, 8.284, -2.277], [-3.188, 11.045, -2.277], [-3.188, 5.522, -2.277], [-1.594, 8.284, -2.277], [-1.594, 2.761, -2.277], [0.0, 5.522, -2.277], [0.0, 0.0, -2.277], [1.594, 2.761, -2.277], [-4.783, 8.284, -0.32], [-3.188, 11.045, -0.32], [-3.188, 5.522, -0.32], [-1.594, 8.284, -0.32], [-1.594, 2.761, -0.32], [0.0, 5.522, -0.32], [0.0, 0.0, -0.32], [1.594, 2.761, -0.32], [-1.594, 11.965, 0.32], [-4.783, 11.965, 0.32], [0.0, 9.204, 0.32], [-3.188, 9.204, 0.32], [1.594, 6.443, 0.32], [-1.594, 6.443, 0.32], [3.188, 3.682, 0.32], [0.0, 3.682, 0.32], [-1.594, 11.965, 2.277], [-4.783, 11.965, 2.277], [0.0, 9.204, 2.277], [-3.188, 9.204, 2.277], [1.594, 6.443, 2.277], [-1.594, 6.443, 2.277], [3.188, 3.682, 2.277], [0.0, 3.682, 2.277], [-4.783, 8.284, 2.917], [-3.188, 11.045, 2.917], [-3.188, 5.522, 2.917], [-1.594, 8.284, 2.917], [-1.594, 2.761, 2.917], [0.0, 5.522, 2.917], [0.0, 0.0, 2.917], [1.594, 2.761, 2.917], [-4.782, 8.283, 4.883], [-3.191, 11.047, 4.886], [-3.194, 5.534, 4.866], [-1.6, 8.291, 4.874], [-1.59, 2.758, 4.865], [-0.007, 5.533, 4.87], [0.01, -0.001, 4.874], [1.602, 2.753, 4.868], [-1.59, 11.966, 5.52], [-4.782, 11.963, 5.536], [-0.008, 9.204, 5.527], [-3.191, 9.206, 5.533], [1.6, 6.455, 5.469], [-1.608, 6.458, 5.507], [3.197, 3.673, 5.493], [0.01, 3.684, 5.466], [0.027, 3.69, 7.407], [1.602, 6.466, 7.41], [3.193, 3.661, 7.446], [-1.589, 11.977, 7.474], [-0.013, 9.179, 7.49], [-3.174, 9.21, 7.497], [-1.625, 6.467, 7.469], [1.588, 0.931, 7.514], [0.001, 5.544, 7.972], [-1.582, 2.763, 7.99], [1.597, 2.786, 8.099], [-3.167, 11.052, 8.119], [1.585, 8.275, 8.125], [-4.782, 8.274, 8.123], [-1.607, 13.795, 8.158], [-1.609, 8.293, 8.183], [-0.044, 5.544, 9.888], [-1.519, 2.794, 9.901], [0.024, 10.937, 10.04], [1.542, 2.766, 10.101], [-3.236, 11.139, 10.065], [-3.144, 5.529, 10.124], [0.067, 0.063, 10.15], [-1.56, 8.208, 10.198], [-0.035, 3.76, 10.575], [1.615, 6.348, 10.575], [1.611, 0.975, 10.661], [-1.553, 6.378, 10.702], [3.192, 3.756, 10.7], [-3.251, 9.263, 10.746], [0.029, 9.152, 10.806], [-1.549, 11.961, 10.82], [1.738, 6.013, 12.292], [2.858, 3.99, 12.414], [-3.673, 9.656, 12.399], [-1.101, 11.586, 12.464], [-0.511, 4.562, 12.649], [-0.088, 9.145, 13.148], [-2.652, 8.166, 13.588], [-0.327, 2.15, 13.6], [-1.824, 12.537, 14.324], [-4.599, 11.744, 14.506], [-1.326, 5.815, 14.828], [1.4, 7.624, 14.876], [-3.372, 9.125, 15.444], [-0.718, 11.007, 15.503], [2.702, 5.184, 15.68], [-0.14, 4.371, 16.016], [0.812, 8.374, 16.864], [-1.82, 7.555, 17.028], [1.248, 1.439, 17.051], [3.942, 3.336, 17.156], [-0.742, 5.035, 18.012], [1.962, 6.876, 18.007], [-1.446, 11.814, 18.027], [-4.065, 10.949, 18.226], [3.367, 4.031, 19.162], [0.741, 3.234, 19.314], [-2.55, 8.311, 19.525], [0.172, 10.178, 19.732], [-4.636, 11.674, 20.235], [-1.938, 13.536, 20.321], [1.138, 7.602, 20.344], [-1.44, 6.812, 20.703], [-0.411, 10.957, 21.717], [-3.041, 10.043, 21.722], [-0.092, 3.925, 21.762], [2.549, 5.896, 21.76]]}}], "run_times": ["structure search with the learned potential PET-MAD, 2 runs (182 to 187 atoms): 634 to 771 s each on 16 vCPUs (AMD EPYC, Intel Xeon).", "structure search with the learned potential PET-MAD (191 atoms): 789 s on 16 vCPUs (Intel Xeon).", "r²SCAN relaxation of a contact's cell in our DFT code (191 atoms): 320 s on 16 vCPUs (AMD EPYC).", "r²SCAN single point of a contact's cell in our DFT code (191 atoms): 121 s on 32 vCPUs (AMD EPYC).", "r²SCAN single point of the bulk semiconductor in our DFT code (4 atoms): 3 s on 16 vCPUs (AMD EPYC).", "r²SCAN single points of the bulk references in our DFT code, 2 runs (4 to 8 atoms): 4 to 13 s each on 8 vCPUs (AMD EPYC, Intel Xeon).", "r²SCAN single points of the bulk references in our DFT code, 4 runs (1 to 4 atoms): 5 to 7 s each on 16 vCPUs (AMD EPYC)."]}